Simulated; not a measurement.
{"formula": "Lu2SiO5", "space_group": "P2_1/c", "property": "a calculation that gave no result", "of": {"calculation": "the study of a defect", "settings": {"put": "vacancy", "on": "Lu", "light": true}}, "method": {"name": "the study of a defect, for the crystal as relaxed in r²SCAN", "program": "VASP 6.6.1"}, "notes": ["The remaining notes are on the crystal's structure and ground state.", "A real form can lie above another if it is made at high pressure or temperature. DFT can also misrank two forms, as r²SCAN puts rutile above anatase, and hcp Co above bcc.", "The gap in r²SCAN is typically 20 to 30% too narrow, by our tests."], "caution": "The crystal's structure or ground state is in some doubt; see the notes after the results.", "structure": {"cell": {"a": 9.044, "b": 6.636, "c": 6.609, "beta": 101.55}, "sites": [["Lu", "4e", 0.0328, 0.1187, 0.2296], ["Lu", "4e", 0.3557, 0.141, 0.0082], ["Si", "4e", 0.2978, 0.5966, 0.0002], ["O", "4e", 0.1081, 0.1216, 0.925], ["O", "4e", 0.1152, 0.6455, 0.9769], ["O", "4e", 0.2884, 0.0599, 0.3023], ["O", "4e", 0.3565, 0.0632, 0.6842], ["O", "4e", 0.3993, 0.704, 0.5031]], "relaxed_in": "r²SCAN", "starting_structure": "a measured one from the Crystallography Open Database"}, "ground_state": {"method": "r²SCAN", "program": "our DFT code", "energy_above_hull_meV_per_atom": 19, "magnetic_order": "none"}, "notes_on_the_results": {"notes": ["It was stopped before it finished.", "The remaining notes are on the crystal's structure and ground state.", "The crystal lies 19 meV per atom above another structure of this formula, a measured one (COD 2300211) in space group C2/c."]}, "run_times": {"this_calculation": ["Our DFT code, r²SCAN single point (32 atoms, 24 k-points): 24 s on 4 vCPUs (AMD EPYC).", "Our DFT code, HSE06 single point with band energies (32 atoms, 18 k-points, bands at 2 k-points): 2.9 min on 16 vCPUs (AMD EPYC).", "Our DFT code, r²SCAN DFPT Γ-point phonons, permittivity and Born charges with their ground state (32 atoms, 24 k-points, further k-points of its own for the field's response): 2.2 min on 16 vCPUs (AMD EPYC).", "Our DFT code, r²SCAN single point with band energies (32 atoms, 54 k-points, bands at 4 k-points): 13 s on 16 vCPUs (AMD EPYC).", "pydefect, finite-size charge corrections, 60 runs: 2 to 8 s each on 4 vCPUs, summing to 3.9 min."]}}